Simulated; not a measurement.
{"material": "amorphous La₅₀Nb₃₇Ta₁₃ oxide", "nominal_atomic_percent": {"La": 16.67, "Nb": 12.33, "O": 66.67, "Ta": 4.33}, "how_its_cells_were_made": "The learned potential PET-MAD-S 1.6 cooled 6 melts of about 101 atoms (starting temperature 3400 to 4200 K) at 75 to 93 K/ps, with its pressure corrected to DFT's, to 45% of their starting temperature, and then to 300 K in a few ps. VASP, in r²SCAN+rVV10 without spin, then relaxed each glass's atoms and volume at 0 K. Springs kept the hot anions from pairing. So fast a quench leaves more disorder than a real glass has, and the composition may really crystallise or unmix.", "cell": "Number 3 of 6. One cell's values scatter about the glass's.", "atoms_in_the_cell": {"La": 17, "Nb": 13, "O": 68, "Ta": 4}, "structure": {"method": "A learned potential's quench, last relaxed in r²SCAN+rVV10 by our DFT code.", "cubic_cell_side_angstrom": 11.461, "positions_angstrom": {"La": [[5.4, 10.38, 3.86], [3.32, 11.1, 10.9], [6.63, 2.89, 10.09], [1.55, 4.07, 4.45], [6.42, 6.47, 4.18], [4.66, 8.14, 8.86], [8.55, 1.64, 7.24], [11.01, 7.25, 3.92], [0.83, 8.39, 10.67], [3.22, 7.49, 2.14], [9.19, 3.58, 3.35], [7.55, 10.52, 9.61], [10.35, 2.25, 10.72], [3.76, 2.62, 1.59], [2.26, 9.94, 5.76], [2.52, 5.02, 10.2], [9.68, 10.72, 2.37]], "Nb": [[4.5, 4.5, 7.35], [11.35, 11.08, 8.55], [6.96, 1.1, 1.48], [1.6, 10.69, 2.44], [3.2, 6.8, 5.55], [6.18, 8.55, 0.56], [5.23, 0.42, 7.25], [9.21, 5.46, 6.32], [5.43, 2.55, 4.67], [2.15, 1.88, 8.49], [8.53, 9.44, 5.77], [6.03, 5.31, 0.71], [9.28, 7.78, 0.92]], "O": [[8.46, 1.52, 2.58], [4.52, 2.62, 6.38], [10.66, 6.55, 1.39], [2.97, 3.58, 8.34], [9.04, 10.73, 4.61], [11.3, 9.11, 8.2], [8.24, 10.35, 7.31], [3.61, 8.2, 6.76], [5.58, 1.37, 3.1], [5.09, 5.67, 2.28], [0.34, 9.46, 3.34], [2.05, 6.46, 3.94], [1.78, 3.93, 1.88], [8.81, 2.91, 9.21], [10.97, 2.38, 4.5], [6.93, 8.78, 5.06], [6.93, 3.75, 1.19], [5.01, 5.75, 5.95], [6.64, 1.08, 8.53], [6.67, 3.85, 4.38], [4.15, 5.83, 8.65], [10.5, 0.37, 6.68], [6.49, 1.09, 5.78], [2.96, 0.46, 1.67], [1.24, 7.77, 6.0], [9.87, 8.09, 6.03], [9.7, 0.1, 9.28], [1.48, 2.53, 6.44], [9.9, 6.31, 8.13], [7.35, 6.85, 1.17], [3.75, 0.74, 8.48], [3.1, 9.81, 3.56], [1.47, 0.09, 7.32], [9.09, 8.34, 2.74], [5.4, 1.43, 0.29], [10.19, 3.64, 1.22], [0.25, 1.73, 8.78], [1.37, 0.29, 4.4], [0.89, 10.89, 10.07], [1.14, 6.72, 8.77], [7.12, 5.34, 10.28], [4.24, 11.19, 5.76], [7.95, 9.16, 0.15], [5.34, 8.7, 2.18], [4.62, 4.32, 11.31], [11.21, 4.94, 3.24], [4.38, 7.54, 4.26], [0.19, 0.26, 1.75], [11.15, 5.75, 6.08], [9.39, 7.02, 10.51], [3.84, 3.23, 3.87], [9.1, 3.66, 6.11], [6.04, 3.87, 8.04], [1.67, 6.37, 0.54], [7.16, 8.04, 9.21], [5.58, 10.23, 7.94], [7.66, 6.04, 7.28], [6.94, 10.78, 1.91], [8.79, 5.91, 4.54], [0.4, 4.22, 10.86], [10.45, 9.19, 0.54], [2.89, 9.02, 9.89], [8.04, 1.06, 11.36], [2.4, 1.98, 10.34], [5.47, 9.83, 10.82], [2.67, 5.13, 6.23], [5.06, 7.15, 11.34], [2.06, 9.45, 1.03]], "Ta": [[0.25, 4.85, 1.21], [0.03, 7.28, 7.42], [8.14, 6.48, 9.2], [0.39, 1.25, 5.66]]}}, "density": {"method": "The volume that VASP's r²SCAN+rVV10 gave after the learned potential's quench.", "known_error": "It was 4% from the measured density (root mean square) in 45 oxide glasses and dense films.", "g_per_cm3": 5.94}, "thermal_conductivity": {"method": "Calculated by the harmonic theory of Allen and Feldman, in r²SCAN+rVV10 without spin, by our plane-wave PAW DFT code. That relaxed the cell's atoms again at its volume, to 0.003 eV/Å, and found its force constants by perturbation theory, at 500 eV and Γ. They were interpolated to 4×4×4 wavevectors, with the long-ranged forces of the Born charges. A mode's diffusivity sums its couplings to the others by the heat flux, and we gave that sum's delta function a Gaussian's standard deviation of 0.95 meV, which is four spacings of the lower half of the modes. The modes have Bose–Einstein statistics, and the structure is frozen at every temperature. Anharmonicity, the long free paths of sound waves, any electrons' heat and a film's interfaces are left out.", "known_error": "It usually reads low, and it failed its check on films. For about 55 bulk oxide glasses at room temperature, it gave a median 0.8 of the measured value, and 0.65 to 1.1 for eight in ten. About a quarter of those were measured as diffusivities, which we multiplied by our own heat capacities. For 19 oxide and nitride films the median was 0.8 too, but that range was 0.5 to 1.6, and it predicted the changes between one laboratory's films no better than assuming none. In–Zn and In–Ga–Zn oxides read 0.45 to 0.75, and no oxide of Hf or Zr could be checked. Other temperatures are nearly unchecked, and the cold values can be much lower still, as Si₃N₄'s was at 100 K.", "at_300_k_w_per_m_k": 0.683, "along_x_y_and_z_at_300_k_w_per_m_k": [0.678, 0.68, 0.69], "by_temperature_w_per_m_k": {"100 K": 0.37, "150 K": 0.489, "200 K": 0.575, "250 K": 0.638, "300 K": 0.683, "400 K": 0.74, "500 K": 0.772, "600 K": 0.791}}, "dielectric_response": {"method": "Perturbation theory in r²SCAN+rVV10 by our DFT code, on a shifted 2×2×2 mesh, with the ions' part from the harmonic modes at Γ. One soft mode can dominate that part in a cell.", "known_error": "These weren't themselves checked against measurements. In 356 oxide cells both constants were a median 2% above those of a method in VASP, whose static constant erred by about 25% against measured oxides. That one was 1.6 to 1.8 times too high for five of nine films with much La or Zr, and only 0.4 to 0.6 of the four highest measured constants, those of Nb₂O₅, SrTa₂O₆, LaLuO₃ and a bismuth borate.", "electronic_dielectric_constant": 4.34, "static_dielectric_constant": 23.2, "mean_born_charges_e": {"La": 4.37, "Nb": 5.58, "O": -2.48, "Ta": 5.46}}, "run_times": ["r²SCAN+rVV10 relaxation, perturbation theory with a field and Allen–Feldman sums in our DFT code (102 atoms): 649 s on 16 vCPUs (AMD EPYC)."]}